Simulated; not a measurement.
{"series": "Sharp joins of Cu and rock-salt TaN", "what_changes": "their faces or their orientation, and with those the strains of the match", "about": "These values are gathered from the members' own records, and the series may have further members that aren't given here. A pair of members is compared in the methods that have both. The methods disagree on it if two put it in opposite orders, each by more than any stated margin, and it's otherwise too close to tell if one is within that margin. Signs are counted likewise. A percentage is null where the mean size is within the margin. Agreement between methods doesn't show that they're right.", "quantities": [{"quantity": "the specific resistance at 300 K, in fΩ m²"}, {"quantity": "the work of adhesion (the least, where several interfaces were parted), in J/m²", "methods_and_checks": ["Plane-wave DFT, at 0 K, with the other methods as single points. Works of adhesion missed our lab check, on 12 similar pairs, nearly all with Cu. Clean cells at 0 K differed from the measurements, most of which were made hot, by 99% of their size on average (10 too high)."], "members": [{"member": "N-terminated rock-salt TaN(111) | Cu(111)", "note": "9:13 cells of TaN:Cu, with their closest rows of metal atoms 14° apart and strains of up to 1.2%. At the TaN's face with the upper Cu, 4 of the outer plane's 9 Ta atoms in a repeat lie 1.8 Å out from their sites, beyond the outer N plane's mean height. So that face is N-terminated only as it was cut. Beneath that N plane, one level of the TaN is crossed by only 15 Ta–N bonds under 2.6 Å, for the crystal's 27. In single points by PBEsol, a form with whole crystals is lower. Its work is counted to the lower of two forms of the bare TaN, rebuilt or as cut, and so needn't be that of a quick cleavage. No cut within the TaN was tried, though one through its thinned Ta plane may well be weaker.", "r²SCAN": 1.37, "PBEsol": 1.19, "RPBE": 0.79}, {"member": "Ta-terminated rock-salt TaN(111) | Cu(111)", "note": "9:13 cells of TaN:Cu, with their closest rows of metal atoms 14° apart and strains of up to 1.2%. These values are for the TaN's ideal Ta face. The lowest form that we found with N moved out from beneath such a face (2 N, where each plane has 9 sites) is 0.26 J/m² lower in r²SCAN (6% of that interface's work). Parting that form where it has such N takes 3.04 J/m² in r²SCAN, counted to bare TaN that keeps the moved N, and not to the ideal bare face, which mostly lies higher.", "r²SCAN": 3.99, "PBEsol": 4.25, "RPBE": 3.27}], "agreement": {"margin": 0.05, "all methods": {"on_each_member's_sign": {"agree": 2, "disagree": 0}, "on_each_pair's_order": {"agree": 1, "disagree": 0}}, "PBEsol against r²SCAN": {"on_each_member's_sign": {"agree": 2, "disagree": 0}, "on_each_pair's_order": {"agree": 1, "disagree": 0}, "mean_difference": 0.04, "mean_absolute_difference_as_percent_of_the_mean_size": 8.2, "mean_absolute_difference_in_changes_between_members_as_percent_of_their_mean_size": 16.8}, "RPBE against r²SCAN": {"on_each_member's_sign": {"agree": 2, "disagree": 0}, "on_each_pair's_order": {"agree": 1, "disagree": 0}, "mean_difference": -0.65, "mean_absolute_difference_as_percent_of_the_mean_size": 24.3, "mean_absolute_difference_in_changes_between_members_as_percent_of_their_mean_size": 5.3}}}]}